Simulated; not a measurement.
{"formula": "La2EuRhPt2Pb3", "space_group": "Amm2", "property": "relaxed structure and formation energy", "method": {"name": "r²SCAN", "program": "our DFT code", "known_error": "On alloys and other crystals with few anions or none in our tests, it missed measured formation enthalpies by 0.05 eV per atom and volumes by 1.5% on average. Its competing phases and elements may have used any of our builds. Put on one zero, their energies agreed within 0.13 meV per atom in nine of ten, but about one magnetic run in fifty ended in another state."}, "notes": ["A learned potential took the relaxation's first steps, and DFT finished it. No distortion of lower symmetry was looked for, except any that an order of spins or orbitals brings, so the crystal may be unstable against one.", "The hull is built from a list of measured and predicted phases of these elements, in the same method. Most of those were relaxed by a learned potential and then loosely by DFT, which in a few left the potential's cell as it was.", "In our tests the cohesive energies of 22 transition metals missed by 0.4 eV per atom on average, and a compound carries its elements' errors in proportion.", "Without spin–orbit coupling, which lowers free atoms of Tl, Pb, Bi and Po, the cohesive energy is too high.", "The states at the Fermi level are averaged over about 0.1 eV.", "A label such as Pb1 counts that element's sites, in the structure's order.", "Our list of phases has no other structure of this formula, so none was compared.", "r²SCAN puts Eu's filled 4f levels too high, which narrows the gap of a compound of divalent Eu or closes it, and its volume can be 5% too small.", "r²SCAN can choose the wrong magnetic order in a metal."], "caution": "Some of these results are doubtful; see the notes after them.", "structure": {"cell": {"a": 4.061, "b": 13.72, "c": 7.898}, "sites": [["La", "4d", 0, 0.2064, 0], ["Eu", "2a", 0, 0, 0.3828], ["Rh", "2a", 0, 0, 0.8011], ["Pt", "4e", 0.5, 0.1715, 0.2899], ["Pb", "2b", 0.5, 0, 0.0517], ["Pb", "4e", 0.5, 0.1227, 0.6651]], "relaxed_in": "r²SCAN", "before_relaxation": {"source": "a calculated one from the Open Quantum Materials Database", "space_group": "Amm2", "cell": {"a": 4.053, "b": 13.789, "c": 7.913}, "sites": [["La", "4d", 0, 0.2066, 0], ["Eu", "2a", 0, 0, 0.3813], ["Rh", "2a", 0, 0, 0.799], ["Pt", "4e", 0.5, 0.1711, 0.2889], ["Pb", "2b", 0.5, 0, 0.0534], ["Pb", "4e", 0.5, 0.1228, 0.6621]]}}, "values": {"formation_energy_eV_per_atom": -0.909, "energy_above_hull_meV_per_atom": 0, "cohesive_energy_eV_per_atom": 4.83, "band_gap_eV": 0.0, "states_at_fermi_level_per_eV_per_atom": 0.66, "unenhanced_sommerfeld_coefficient_mJ_per_K2_per_mol_of_atoms": 1.55, "density_g_per_cm3": 11.66, "volume_Å3_per_atom": 24.45, "magnetic_order": "antiferromagnetic", "kind_of_order_is_decided_in_this_method": false, "net_moment_μB_per_formula_unit": 0.0, "formation_energy_with_spin_orbit_eV_per_atom": -0.896, "band_gap_with_spin_orbit_eV": 0.0, "states_at_fermi_level_with_spin_orbit_per_eV_per_atom": 0.76, "dimensions_of_bonding": 3, "is_polar": true, "nearest_neighbours_Å": {"Rh–Pb": 2.84, "Pt–Pb": 2.99, "La–Pt": 3.1, "Eu–Pt": 3.19}, "neighbours": {"La": "4 Pt (2 at 3.10 and 2 at 3.11 Å), 1 Rh at 3.24 Å and 6 Pb (2 at 3.37, 2 at 3.51 and 2 at 3.53 Å)", "Eu": "4 Pt at 3.19 Å, 1 Rh at 3.30 Å and 6 Pb (2 at 3.31 and 4 at 3.45 Å)", "Rh": "6 Pb (2 at 2.84 and 4 at 2.85 Å), 2 La at 3.24 Å and 1 Eu at 3.30 Å", "Pt": "3 Pb (1 at 2.99, 1 at 3.01 and 1 at 3.04 Å), 4 La (2 at 3.10 and 2 at 3.11 Å) and 2 Eu at 3.19 Å", "Pb1": "2 Rh at 2.84 Å, 2 Pt at 3.01 Å, 2 Eu at 3.31 Å, 2 Pb at 3.49 Å and 4 La at 3.51 Å", "Pb2": "2 Rh at 2.85 Å, 2 Pt at 2.99 and 3.04 Å, 4 La (2 at 3.37 and 2 at 3.53 Å), 2 Pb at 3.37 and 3.49 Å and 2 Eu at 3.45 Å"}, "lowest_mixture_of_other_formulas": [{"formula": "La3RhPt2Pb3", "space_group": "P-62m", "share_of_atoms": 0.667, "formation_energy_eV_per_atom": -0.972, "structure_is_from": "OQMD"}, {"formula": "EuPtPb", "space_group": "P-62m", "share_of_atoms": 0.222, "formation_energy_eV_per_atom": -0.839, "structure_is_from": "OQMD"}, {"formula": "EuRhPb", "space_group": "Pnma", "share_of_atoms": 0.111, "formation_energy_eV_per_atom": -0.571, "structure_is_from": "OQMD"}], "energy_above_that_mixture_meV_per_atom": -11}, "notes_on_the_results": {"notes": ["The values with spin–orbit coupling rest on a further run, with no atom moved and the spins started along c. All the others leave it out. In our tests on six compounds, our DFT code and VASP differed by 0.01 eV per atom on average in the coupling's effect on the formation energy. The coupling's change in the states at the Fermi level is only rough, above all near a band's edge, since its tetrahedra aren't corrected for the bands' curvature.", "The formation energy is relative to double hcp La, distorted bcc Eu (antiferromagnetic in r²SCAN), fcc Rh, fcc Pt and fcc Pb.", "The magnetic order is undecided, since the lowest states are too close to rank with confidence."]}, "run_times": {"relaxation_and_ground_state": ["The learned potential PET-OMat, first guess at the structure, which DFT may not use (9 atoms): 7 s on 4 vCPUs (Intel Xeon).", "Our DFT code, r²SCAN single point, 6 runs (9 atoms, spin-polarised): from 30 s (54 k-points) to 72 s (240 k-points, light settings) on 4 vCPUs (Intel Xeon), summing to 4.7 min.", "Our DFT code, r²SCAN single point, 8 runs (spin-polarised): from 20 s (18 atoms, 84 k-points, light settings) to 68 s (18 atoms, 240 k-points) on 16 vCPUs (Intel Xeon), summing to 4.9 min.", "Our DFT code, r²SCAN relaxation (9 atoms, 168 k-points, spin-polarised, 5 steps): 33 s on 16 vCPUs (Intel Xeon).", "Our DFT code, r²SCAN single point with band energies (18 atoms, 240 k-points, bands at 168 k-points, spin-polarised): 4.8 min on 16 vCPUs (Intel Xeon).", "Our DFT code, r²SCAN single point with density of states (18 atoms, 48 k-points, 384-point k-mesh for the density of states, spin-polarised): 1.8 min on 16 vCPUs (Intel Xeon).", "Our DFT code, r²SCAN+SOC single point with density of states (18 atoms, 48 k-points, 384-point k-mesh for the density of states): 5.7 min on 16 vCPUs (Intel Xeon).", "Together these used 5.0 vCPU-hours."]}}